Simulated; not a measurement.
{"formula": "Mg2OSe", "space_group": "Pmmn", "property": "point defect", "of": {"defect": "interstitial O"}, "method": {"name": "HSE06 supercell at one k-point, with the atoms held where r²SCAN left them after a search in PBEsol, and corrected for its size", "program": "VASP 6.6.1, with our DFT code for the band gap and the permittivities, and pydefect 0.10.1 for the correction"}, "notes": ["Charges from 0 to −2 were calculated, in a supercell of 64 atoms whose images lie 10.9 Å apart. There, at one mean-value k-point, away from Γ, VASP relaxed nine defect structures with PBEsol, and then, with r²SCAN, the best at each charge that the defect held. A relaxation stops, often at its first step in the second functional, once it is predicted to gain under 4 meV more in the first or 8 meV in the second, and that gain is counted. One that runs out of steps may have up to 50 meV left. The size correction (after Kumagai and Oba) uses a static permittivity of 12.6 to 15.2 by axis.", "Only its likeliest places were calculated, so a lower one may have been missed. Only the nearest neighbours are listed, so longer bonds may be left out.", "The remaining notes are on the crystal's structure and ground state.", "The gap in r²SCAN is typically 20 to 30% too narrow, by our tests."], "caution": "Some of these results are doubtful; see the notes after them.", "structure": {"origin_choice": 2, "cell": {"a": 3.684, "b": 4.047, "c": 8.092}, "sites": [["Mg", "2a", 0.25, 0.25, 0.1697], ["Mg", "2b", 0.25, 0.75, 0.4538], ["O", "2a", 0.25, 0.25, 0.4237], ["Se", "2a", 0.25, 0.25, 0.8339]], "relaxed_in": "r²SCAN", "starting_structure": "a calculated one from the Alexandria database"}, "values": {"host_band_gap_eV": 3.57, "stable_charges": [0, -2], "further_charges_may_be_stable": true, "transition_levels": [{"charges": "0/-2", "above_valence_band_eV": 2.29, "below_conduction_band_eV": 1.28}]}, "ground_state": {"method": "r²SCAN", "program": "our DFT code", "energy_above_hull_meV_per_atom": 71, "magnetic_order": "none"}, "notes_on_the_results": {"notes": ["VASP then ran HSE06 on three of the defect's structures and on the perfect cell, with the atoms held. Those are the states that were stable in r²SCAN or might become so, and the hybrid hasn't tested any other charge. The valence-band top is the perfect cell's highest level, moved by r²SCAN's step from its k-point to the true top, and the gap of 3.6 eV is HSE06's by our DFT code.", "As the Fermi level rises through the gap, the defect's charge goes from 0 to −2. (0/−2) lies 2.29 eV above the valence-band top and 1.28 eV below the conduction-band bottom. It takes more than one electron at once (negative U), and there the charge −1 lies 0.47 eV higher. No positive state was found to be stable in the gap.", "Counting from the valence-band top, the study from r²SCAN's energies, in the same gap, has (0/−2) at 2.30 eV.", "At a charge of −2, it has 4 Mg at 1.95 to 2.06 Å. At a charge of 0, it has 1 Se at 1.86 Å and 3 Mg at 2.02 to 2.08 Å.", "No run was made at a positive charge, since the search stops where PBEsol shows no level of the defect's own for more holes, so such a state isn't ruled out.", "HSE06 often makes so wide a gap too narrow, by a few tenths of an eV or, in the widest, by over 2 eV, so levels may lie further from one edge or both than is given, and one just inside the true gap may be missed."], "on_the_method": {"known_error": "This sort of defect wasn't checked systematically, but donors' levels deeper than 0.1 eV were 0.3 eV from measured ones on average, and anion vacancies' 0.5 eV."}}, "run_times": {"this_property": ["Our DFT code, r²SCAN single point (8 atoms, 72 k-points): 5 s on 4 vCPUs (Intel Xeon 6975P-C).", "Our DFT code, HSE06 single point with band energies (8 atoms, 75 k-points, bands at 3 k-points): 28 s on 16 vCPUs (Intel Xeon).", "Our DFT code, r²SCAN single point with band energies (8 atoms, 160 k-points, bands at 4 k-points): 5 s on 4 vCPUs (AMD EPYC 9R45).", "Our DFT code, r²SCAN DFPT Γ-point phonons, permittivity and Born charges with their ground state (8 atoms, 72 k-points, 500-point k-mesh for the density and further k-points of its own for the field's response): 26 s on 16 vCPUs (AMD EPYC).", "pydefect, finite-size charge corrections, 8 runs: 1 to 3 s each on 4 vCPUs (AMD EPYC), summing to 18 s.", "Its runs, timed or not, include those on the perfect crystal, and the semilocal search for the defect's structures."]}}